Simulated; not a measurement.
{"formula": "La8CoAg2", "space_group": "C2/m", "property": "magnetic ground state among collinear orders", "method": {"name": "r²SCAN", "program": "dft", "known_error": "On metals with no moment on V to Ni or in an f shell in our tests, it told rightly whether a magnet has a net moment or is an antiferromagnet in 4 of 7, gave moments to 7 of 18 that have no magnetic order, and made weak magnets' moments several times too large. Its competing phases and elements may have used any of our builds. Put on one zero, their energies agreed within 0.13 meV per atom in nine of ten, but about one magnetic run in fifty ended in another state."}, "notes": ["The moments are spins alone, and a site's is that within a sphere whose radius is about 0.4 of its atom's shortest bond.", "A label such as La1 counts that element's sites, in the structure's order.", "r²SCAN puts the magnetic metals Cr, Fe and Co too low in energy beside many of their compounds, so one that has been made can seem unstable, most of all where that element is among its competing phases.", "Plain r²SCAN's moments in the antiferromagnetic metals that we tested were about right where the measured ones are large, but 1 to 2 μB too high where those are about 2 μB or less. Plain r²SCAN also gives moments, small or large, to many metals that have no magnetic order."], "caution": "Some of these results are doubtful; see the notes after them.", "structure": {"cell": {"a": 19.376, "b": 3.973, "c": 9.399, "beta": 93.49}, "sites": [["La", "4i", 0.0893, 0, 0.5119], ["La", "4i", 0.1529, 0, 0.0029], ["La", "4i", 0.2793, 0, 0.6642], ["La", "4i", 0.4932, 0, 0.8071], ["Co", "2a", 0, 0, 0], ["Ag", "4i", 0.3355, 0, 0.2619]], "relaxed_in": "r²SCAN", "starting_structure": "a calculated one from the Alexandria database"}, "values": {"magnetic_order": "antiferromagnetic", "kind_of_order_is_decided_in_this_method": false, "net_moment_μB_per_formula_unit": 0.0, "site_moments_μB": {"La1": [0.17, -0.17], "La2": [0.15, -0.15], "La3": [0.06, -0.06], "Co": [0.14, -0.14]}, "list_of_orders": [{"order": "parallel spins (0.2 μB on only half of the La)", "energy_meV_per_magnetic_atom": 0}, {"order": "the ground state's order (spins opposed in all of the Co–La2 pairs at 2.95 Å, all of the La1–La1 pairs at 3.47 Å and none of the La1–La2 pairs at 4.65 Å)", "energy_meV_per_magnetic_atom": 0.4}, {"order": "spins opposed in none of the La1–La1 pairs at 3.47 Å and half of the La1–La2 pairs at 4.65 Å (0.2 μB on only 1/4 of the La and no moment on Co)", "energy_meV_per_magnetic_atom": 6.1}]}, "ground_state": {"method": "r²SCAN", "program": "dft", "energy_above_hull_meV_per_atom": 50}, "notes_on_the_results": {"notes": ["By their coarse meshes of k-points, the list's energies can be several meV off.", "The magnetic order is undecided, since the lowest states are too close to rank with confidence. One of them has a net moment of 2.1 μB per formula unit, and the values are for another. Spins are opposed in all of the Co–La2 pairs at 2.96 Å and in all of the La1–La1 pairs at 3.45 Å.", "This is the lowest state found from 16 collinear starts. The list's distances and energies, per magnetic atom, are from rougher runs with fewer k-points, on the structure relaxed from parallel spins. With the two compared states relaxed and with the full k-points, this state lies 1.2 meV per magnetic atom below parallel spins. The list leaves out further states, from +8.7 up. The atoms that count as magnetic here are half of the La and all of the Co."]}}